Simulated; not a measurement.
{"formula": "Ba2(NO3)(OH)3", "space_group": "P-62m", "property": "surface energy and band edges", "of": {"face": "(1 0 -1 1)", "terminations": ["OH, with Ba at 0.54 Å beneath it as cut", "Ba, with OH at 0.48 Å beneath it as cut"]}, "method": {"name": "r²SCAN on a slab", "program": "dft"}, "notes": ["The cut breaks 16.2 Ba–O (2.79 to 2.99 Å) bonds per nm², for the two new faces together.", "The slab's two sides differ, so its energy and stress are their means, and any pair of numbers is in the order of the terminations.", "The slab is bare and stoichiometric. A learned potential (PET-OMat) chose its cut.", "The remaining notes are on the crystal's structure and ground state.", "The gap in r²SCAN is typically 20 to 30% too narrow, by our tests."], "caution": "Some of these results are doubtful; see the notes after them.", "structure": {"cell": {"a": 6.94, "c": 3.809}, "sites": [["Ba", "2c", "1/3", "2/3", 0], ["N", "1a", 0, 0, 0], ["H", "3g", 0.3092, 0, 0.5], ["O", "3f", 0.8194, 0, 0], ["O", "3g", 0.4484, 0, 0.5]], "relaxed_in": "r²SCAN", "starting_structure": "a measured one from the Crystallography Open Database", "slab": {"atoms": 72, "thickness_A": 19.3, "surface_cell": {"a": 6.94, "b": 7.92, "gamma": 64.0}}}, "values": {"mean_surface_energy_J_per_m2": null, "ionisation_energy_eV": null, "electron_affinity_eV": null}, "ground_state": {"method": "r²SCAN", "program": "dft", "energy_above_hull_meV_per_atom": 0, "magnetic_order": "none"}, "notes_on_the_results": {"notes": ["Those differ slightly, which adds to the error of any difference between the runs, and can by itself fail a check.", "As cut, the slab has an electric field inside, from a polar cut or from charge that passes between its sides, and it wasn't relaxed. Another termination of this face needn't have one. Such a field tilts a slab's levels, and makes its energy depend on its thickness. So its figures are unreliable, and none is given as a value."], "on_the_method": {"known_error": "None applies, since it gives no value."}}, "run_times": {"this_property": ["The learned potential PET-OMat, first guess at the structure, which DFT may not use (12 atoms): 9 s on 4 vCPUs (AMD EPYC).", "The learned potential PET-OMat, screening and relaxations of candidate slabs, 4 runs (at most 128 atoms): from 2.8 min (1 face) to 10 min (12 faces) on 16 vCPUs (AMD EPYC), summing to 22 min.", "r²SCAN single point, 17 runs: from 11 s (24 atoms, 66 k-points) to 5.2 min (108 atoms, 42 k-points, cell with vacuum) on 16 vCPUs (AMD EPYC), summing to 25 min.", "r²SCAN single point, 8 runs: from 10 s (12 atoms, 90 k-points) to 3.0 min (12 atoms, 1,344 k-points) on 4 vCPUs (AMD EPYC), summing to 7.5 min.", "r²SCAN single point, 2 runs (72 atoms, cell with vacuum): 90 s (9 k-points) and 8.6 min (56 k-points) on 16 vCPUs (AMD EPYC).", "r²SCAN relaxation in a fixed cell, 4 runs (cell with vacuum): from 69 s (120 atoms, 3 k-points, 10 steps) to 3.0 min (144 atoms, 6 k-points, 9 steps) on 16 vCPUs (AMD EPYC), summing to 9.2 min.", "r²SCAN single point with band energies, 2 runs (6 k-points, cell with vacuum): 3.0 min (144 atoms, bands at 17 k-points) and 3.6 min (192 atoms, bands at 10 k-points) on 16 vCPUs (AMD EPYC).", "r²SCAN single point with band energies, 2 runs (12 atoms, bands at 1 k-point): 5 s (45 k-points) and 6 s (54 k-points) on 4 vCPUs (AMD EPYC).", "HSE06 single point with band energies (12 atoms, 45 k-points, bands at 2 k-points): 15 s on 16 vCPUs (AMD EPYC).", "HSE06 single point, 2 runs (2 k-points, cell with vacuum): 67 s (96 atoms) and 2.0 min (120 atoms) on 16 vCPUs (AMD EPYC).", "Together these used 21 vCPU-hours.", "These runs were for 7 cuts of its faces together."]}}